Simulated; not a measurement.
{"formula": "BaSiS3", "space_group": "C2/c", "property": "effective masses", "method": {"name": "r²SCAN+rVV10 without spin–orbit coupling or phonons, as the bare bands' conductivity masses, averaged over each edge's carriers at 300 K", "program": "The DFT code and BoltzTraP2 26.3.1", "known_error": "In our tests against HSE06 with spin–orbit coupling, r²SCAN's mean masses were 8% off for the electrons of 12 semiconductors and 13% off for the holes of nine, which were mostly too light."}, "notes": ["A carrier's mass is the harmonic mean over directions.", "The distance to the next band is the least at one k-point, among the states within 0.1 eV of the edge.", "Coordinates of k are in the reciprocal axes of the conventional cell.", "The remaining notes are on the crystal's structure and ground state.", "The gap in r²SCAN+rVV10 is typically 20 to 30% too narrow, by our tests."], "values": {"electron_mass_mₑ": 1.4, "electron_masses_by_direction_mₑ": {"at 18° from the normal to the bc plane": 0.78, "at 18° from c": 1.8, "along b": 4.3}, "electron_density_of_states_mass_mₑ": 2.1, "effective_density_of_conduction_states_at_300_K_per_cm3": 7.7e+19, "conduction_bottom_at": "zone-boundary point k = (1, 0, 0)", "distance_to_the_next_conduction_band_eV": 0.28, "hole_mass_mₑ": 1.7, "hole_masses_by_direction_mₑ": {"at 8° from the normal to the ab plane": 1.0, "along b": 2.5, "at 8° from a": 2.9}, "hole_density_of_states_mass_mₑ": 2.6, "effective_density_of_valence_states_at_300_K_per_cm3": 1.1e+20, "valence_top_at": "near k = (0.17, 0, 0.22)", "distance_to_the_next_valence_band_eV": 0.0}, "structure": {"cell": {"a": 15.601, "b": 8.994, "c": 13.532, "beta": 112.8}, "sites": [["Ba", "4c", 0.25, 0.25, 0], ["Ba", "8f", 0.0798, 0.2405, 0.5003], ["Si", "4e", 0, 0.6681, 0.25], ["Si", "8f", 0.1236, 0.039, 0.2515], ["S", "4e", 0, 0.1526, 0.25], ["S", "8f", 0.0492, 0.4372, 0.8977], ["S", "8f", 0.1185, 0.2025, 0.7504], ["S", "8f", 0.1281, 0.0932, 0.1041], ["S", "8f", 0.226, 0.0935, 0.3983]], "relaxed_in": "r²SCAN+rVV10", "starting_structure": "a calculated one from the Alexandria database"}, "ground_state": {"method": "r²SCAN+rVV10", "program": "dft", "energy_above_hull_meV_per_atom": 60, "magnetic_order": "none"}, "run_times": {"this_property": ["r²SCAN+rVV10 single point with band energies, 7 runs (30 atoms, 15 k-points): from 12 s (bands at 1 k-point) to 2.1 min (bands at 320 k-points) on 16 vCPUs (AMD EPYC), summing to 8.4 min.", "BoltzTraP2, band interpolation and Boltzmann transport (30 atoms, 9 bands, 687 irreducible k-points): 16 s on 4 vCPUs (Intel Xeon).", "Together these used 2.3 vCPU-hours."]}}